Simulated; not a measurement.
{"material": "amorphous La₇₂Sr₂₈ oxide", "nominal_atomic_percent": {"La": 30.51, "O": 57.63, "Sr": 11.86}, "how_its_cells_were_made": "The learned potential PET-MAD-S 1.6 cooled 6 melts of about 98 atoms (starting temperature 4000 to 4300 K) at 87 to 280 K/ps, with its pressure corrected to DFT's, to 45% of their starting temperature, and then to 300 K in a few ps. VASP, in r²SCAN+rVV10 without spin, then relaxed each glass's atoms and volume at 0 K. Springs kept the hot anions from pairing. So fast a quench leaves more disorder than a real glass has, and the composition may really crystallise or unmix.", "remarks": ["Some of these results are doubtful; see the notes after them."], "cell": "Number 2 of 5. One cell's values scatter about the glass's.", "atoms_in_the_cell": {"La": 30, "O": 57, "Sr": 12}, "structure": {"method": "A learned potential's quench, last relaxed in r²SCAN+rVV10 by our DFT code.", "cubic_cell_side_angstrom": 12.168, "positions_angstrom": {"La": [[7.54, 2.61, 1.73], [5.35, 9.02, 4.24], [10.8, 11.86, 7.21], [1.99, 2.63, 5.3], [4.3, 6.45, 10.45], [3.82, 2.73, 8.3], [7.96, 10.05, 1.55], [12.04, 5.5, 4.83], [6.45, 3.45, 10.92], [11.99, 3.16, 1.78], [4.07, 9.13, 0.64], [8.02, 9.18, 7.32], [2.39, 11.21, 6.34], [0.28, 2.31, 9.3], [8.03, 11.69, 4.84], [6.22, 6.16, 1.56], [1.34, 11.02, 1.38], [10.64, 0.42, 11.96], [1.93, 10.47, 9.97], [10.61, 9.07, 3.63], [9.85, 3.95, 11.24], [9.65, 6.26, 8.84], [4.98, 12.15, 10.95], [1.11, 5.7, 8.77], [5.59, 2.91, 4.98], [7.65, 6.14, 4.92], [7.13, 9.01, 10.64], [2.01, 8.37, 3.43], [3.41, 6.34, 6.06], [9.37, 3.0, 4.71]], "O": [[3.45, 10.35, 2.75], [10.72, 0.66, 9.34], [8.57, 2.0, 11.61], [2.15, 5.07, 4.55], [9.47, 11.06, 3.08], [3.21, 8.93, 5.55], [3.53, 11.14, 8.36], [11.98, 3.09, 4.27], [11.7, 2.48, 11.52], [11.79, 7.34, 9.66], [9.68, 2.53, 2.4], [0.77, 0.58, 5.89], [6.26, 4.43, 3.24], [8.4, 11.6, 7.42], [1.61, 3.48, 7.58], [7.55, 4.03, 5.94], [6.5, 10.85, 3.22], [2.24, 5.36, 10.76], [0.69, 10.49, 7.84], [7.28, 1.59, 3.96], [4.99, 4.39, 9.48], [1.72, 8.63, 1.1], [6.36, 10.69, 9.39], [5.94, 10.57, 0.22], [3.7, 2.35, 3.59], [6.23, 10.18, 6.09], [0.4, 10.22, 3.56], [0.65, 6.7, 6.62], [6.35, 7.64, 8.98], [3.96, 1.25, 6.37], [4.17, 7.32, 2.66], [0.08, 10.86, 11.53], [7.43, 7.77, 3.09], [11.09, 5.1, 0.61], [8.96, 10.84, 11.61], [5.91, 1.58, 9.39], [9.86, 0.92, 5.48], [3.07, 11.31, 11.99], [8.11, 4.81, 9.71], [4.88, 4.82, 0.19], [10.05, 9.79, 5.93], [5.48, 1.68, 0.37], [4.48, 4.27, 6.49], [0.04, 0.76, 1.61], [3.46, 8.81, 10.46], [11.2, 4.39, 9.19], [9.74, 5.32, 4.15], [1.71, 4.34, 1.39], [3.31, 6.7, 8.27], [9.83, 8.56, 1.32], [7.96, 4.71, 0.69], [9.2, 8.62, 9.29], [5.83, 7.67, 12.04], [5.72, 7.16, 5.87], [2.46, 1.82, 9.97], [8.89, 6.96, 6.83], [12.05, 7.21, 3.31]], "Sr": [[2.99, 3.3, 11.84], [3.6, 4.66, 2.69], [5.74, 12.07, 7.51], [11.61, 8.53, 7.45], [4.56, 8.89, 8.0], [8.24, 0.28, 9.72], [4.77, 0.23, 2.41], [0.91, 6.38, 0.33], [9.61, 6.25, 1.94], [11.5, 0.36, 3.85], [10.71, 9.04, 11.24], [6.4, 5.42, 7.81]]}}, "density": {"method": "The volume that VASP's r²SCAN+rVV10 gave after the learned potential's quench.", "known_error": "It was 4% from the measured density (root mean square) in 45 oxide glasses and dense films.", "g_per_cm3": 5.65}, "thermal_conductivity": {"method": "Calculated by the harmonic theory of Allen and Feldman, in r²SCAN+rVV10 without spin, by our plane-wave PAW DFT code. That relaxed the cell's atoms again at its volume, to 0.003 eV/Å, and found its force constants by perturbation theory, at 500 eV and Γ. They were interpolated to 4×4×4 wavevectors, with the long-ranged forces of the Born charges. A mode's diffusivity sums its couplings to the others by the heat flux, and we gave that sum's delta function a Gaussian's standard deviation of 0.75 meV, which is four spacings of the lower half of the modes. The modes have Bose–Einstein statistics, and the structure is frozen at every temperature. Anharmonicity, the long free paths of sound waves, any electrons' heat and a film's interfaces are left out.", "known_error": "It usually reads low, and it failed its check on films. For about 55 bulk oxide glasses at room temperature, it gave a median 0.8 of the measured value, and 0.65 to 1.1 for eight in ten. About a quarter of those were measured as diffusivities, which we multiplied by our own heat capacities. For 19 oxide and nitride films the median was 0.8 too, but that range was 0.5 to 1.6, and it predicted the changes between one laboratory's films no better than assuming none. In–Zn and In–Ga–Zn oxides read 0.45 to 0.75, and no oxide of Hf or Zr could be checked. Other temperatures are nearly unchecked, and the cold values can be much lower still, as Si₃N₄'s was at 100 K.", "cautions": ["Some of these results are doubtful; see the notes after them."], "at_300_k_w_per_m_k": 0.681, "along_x_y_and_z_at_300_k_w_per_m_k": [0.709, 0.656, 0.677], "by_temperature_w_per_m_k": {"100 K": 0.432, "150 K": 0.547, "200 K": 0.614, "250 K": 0.655, "300 K": 0.681, "400 K": 0.71, "500 K": 0.725, "600 K": 0.733}, "notes_on_the_results": {"cautions": ["In this cell, some interpolated modes away from Γ are imaginary, and are left out."]}}, "dielectric_response": {"method": "Perturbation theory in r²SCAN+rVV10 by our DFT code, on a shifted 2×2×2 mesh, with the ions' part from the harmonic modes at Γ. One soft mode can dominate that part in a cell.", "known_error": "These weren't themselves checked against measurements. In 356 oxide cells both constants were a median 2% above those of a method in VASP, whose static constant erred by about 25% against measured oxides. That one was 1.6 to 1.8 times too high for five of nine films with much La or Zr, and only 0.4 to 0.6 of the four highest measured constants, those of Nb₂O₅, SrTa₂O₆, LaLuO₃ and a bismuth borate.", "electronic_dielectric_constant": 4.0, "static_dielectric_constant": 22.8, "mean_born_charges_e": {"La": 3.92, "O": -2.58, "Sr": 2.44}}, "notes_on_the_results": {"remarks": ["1 of the 6 melts showed Bragg peaks at first, and ended amorphous only when cooled again, faster.", "1 of the 6 melts ended with crystallites or stacked layers, and is left out."]}, "run_times": ["r²SCAN+rVV10 relaxation, perturbation theory with a field and Allen–Feldman sums in our DFT code (99 atoms): 649 s on 16 vCPUs (AMD EPYC)."]}